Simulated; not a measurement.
{"formula": "TlMgF3", "space_group": "Pm-3m", "property": "effective masses", "method": {"name": "r²SCAN without spin–orbit coupling or phonons, as the bare bands' conductivity masses, averaged over each edge's carriers at 300 K", "program": "Our DFT code and BoltzTraP2 26.3.1", "known_error": "Without spin–orbit coupling, masses in compounds of Tl, Pb, Bi, Po or At can be far off, and in our tests on two lead chalcogenides were about four times the measured ones or more."}, "notes": ["The distance to the next band is the least at one k-point, among the states within 0.1 eV of the edge.", "Spin–orbit coupling on its heavy atoms can change the masses markedly.", "The remaining notes are on the crystal's structure and ground state.", "Without spin–orbit coupling, the gap in r²SCAN of a halide of Tl or Pb is typically about 10% too narrow.", "With spin–orbit coupling a gap in r²SCAN is usually too narrow, so it needn't be nearer the real one than the gap without."], "values": {"electron_mass_mₑ": 0.44, "electron_density_of_states_mass_mₑ": 1.0, "effective_density_of_conduction_states_at_300_K_per_cm3": 2.6e+19, "conduction_bottom_at": "X", "distance_to_the_next_conduction_band_eV": 3.71, "hole_mass_mₑ": 1.7, "hole_density_of_states_mass_mₑ": 8.1, "effective_density_of_valence_states_at_300_K_per_cm3": 5.8e+20, "valence_top_at": "M", "distance_to_the_next_valence_band_eV": 2.01}, "structure": {"cell": {"a": 4.08}, "sites": [["Tl", "1a", 0, 0, 0], ["Mg", "1b", 0.5, 0.5, 0.5], ["F", "3c", 0, 0.5, 0.5]], "relaxed_in": "r²SCAN", "starting_structure": "a calculated one from the Materials Project"}, "ground_state": {"method": "r²SCAN", "program": "our DFT code", "energy_above_hull_meV_per_atom": 0, "magnetic_order": "none"}, "repeats": [{"of": "a calculation of effective masses", "report": ["Carrier masses, on the structure that our DFT code relaxed, by BoltzTraP2 on VASP's bands in r²SCAN without spin–orbit coupling, whose gap is 4.66 eV. They are averaged over the carriers in all of a band edge's valleys at 300 K, with one relaxation time.", "Electrons, whose edge lies at X: 0.44 mₑ in all directions. Their density-of-states mass, with all bands and valleys, is 1.03 mₑ. At the edge's own wavevector, the next band lies 4.08 eV higher. Among the states within 0.1 eV of the edge, that vertical distance falls to about 3.71 eV.", "Holes, whose edge lies at M: 1.73 mₑ in all directions. Their density-of-states mass, with all bands and valleys, is 8.27 mₑ. At the edge's own wavevector, the next band lies 2.09 eV lower. Among the states within 0.1 eV of the edge, that vertical distance falls to about 2.00 eV.", "Each run chooses its own uniform k-mesh, which here has 686 points, so part of any difference from another run may be the mesh's."], "run_times": {"this_calculation": ["BoltzTraP2, band interpolation and Boltzmann transport (5 atoms, 2 bands, 508 irreducible k-points): 22 s on 4 vCPUs (AMD EPYC)."]}}], "run_times": {"this_property": ["Our DFT code, r²SCAN single point with band energies, 6 runs (5 atoms, 128 k-points): from 5 s (bands at 151 k-points) to 7 s (bands at 320 k-points) on 4 vCPUs (Intel Xeon), summing to 35 s.", "BoltzTraP2, band interpolation and Boltzmann transport (5 atoms, 2 bands, 508 irreducible k-points): 27 s on 4 vCPUs (AMD EPYC).", "Together these used 4.1 vCPU-minutes."]}}